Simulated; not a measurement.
{"fragment": "SiCl2F2", "formula": "SiCl2F2", "face": "CoSi₂(111)", "about": "Part of a network of reactions for the thermal atomic layer deposition of CoSi2 on itself. The slab was cut from the crystal at rev-vdW-DF2's lattice (a = 5.349 Å), and is 10.7 Å thick, with its lowest 50% of atoms held and Si outermost. In rev-vdW-DF2 it had the lowest surface energy of 18 endings of 9 low-index faces that aren't polar, each in its smallest cell, at chemical potentials midway between those of the film's equilibria with its two neighbouring solids. In rev-vdW-DF2's tests of this slab with Cl, CO and an adatom, a finer k-mesh than the energies' moved an energy of adsorption by up to 0.02 eV (1.6%), a wider cell (where the site was the same) by 0.01 eV (1.2%), and more held layers by 0.09 eV (7.5%), where the percentages are of those energies' mean size.", "method": "Plane-wave PAW DFT. rev-vdW-DF2 made the structures and vibrations, from starts that learned potentials proposed, and r²SCAN+rVV10, optB88-vdW and RPBE are single points on those structures. optB88-vdW is close kin to rev-vdW-DF2, so their agreement shows little, and RPBE has no dispersion, so it binds large fragments too weakly. A star marks what is adsorbed. Each fragment is alone in its cell on a clean face, where a film that grows is crowded and rough. Energies are electronic, with no zero-point energy unless they say so. The slab is Co36Si72, with its lowest 54 atoms held, in a cell of 1.12 nm² by 30 Å, with a dipole correction. Its k-mesh is 2×2 shifted for structures and 3×3 shifted for energies, which are extrapolated from a Gaussian smearing of 0.2 eV. Each energy had a search for lower electronic states. rev-vdW-DF2's also tested for a magnet, and the other methods have spin only where it found one. Free molecules and solids were relaxed in rev-vdW-DF2 too, in cells and meshes of their own, and each method has one cutoff for them and the slab. Atoms count as bonded within 1.22 times the sum of their covalent radii plus 0.1 Å, and hollows of different stacking aren't told apart. Wavenumbers are with the slab held still, so by the reduced mass the stretch of a bond to one of its atoms is too low, by up to about half where that atom is much the lighter.", "search": "The learned potential PET-MAD relaxed 112 starts, which were made by bringing the free molecule down onto the face, so a form that lies behind a barrier isn't among them. It then tried 96 changes to the lowest. Another learned potential relaxed 144 more starts. DFT relaxed 5 of the proposed structures.", "known_errors": ["Against 9 binding energies of H, O and small molecules on Ru, Rh and Ir, derived from measurements, the mean absolute error was 0.33 eV (29% of the mean size) in rev-vdW-DF2, 0.49 (43%) in r²SCAN+rVV10, 0.33 (29%) in optB88-vdW and 0.29 (25%) in RPBE. In rev-vdW-DF2, all of them were too strong. RPBE's error is mostly that of NH₃ and two alkanes, which it binds too weakly or not at all. In rev-vdW-DF2, 7 differences between them of over 0.2 eV (0.61 on average) were 25% off, and 100% had the right sign. So rev-vdW-DF2 missed our pass mark (0.2 eV and 25%, with differences under 50% off and 85% right in sign). Trends between faces are barely tested. No measured case had a halogen, a precursor or a large ligand, or was on Mo or a compound.", "A random 75 early fragments were searched again, about three times as hard and from another seed. In rev-vdW-DF2 that found a state over 0.1 eV lower (3% of a mean formation energy) in 6 of them, by at most 0.8 eV. The larger ones among them had had about 50 to 65 starts on PET-MAD, where later ones have 112."], "adsorption_energy_eV": {"reaction": "SiCl2F2(g) → SiCl2F2*", "rev-vdW-DF2": -0.32, "r²SCAN+rVV10": -0.35, "optB88-vdW": -0.42, "RPBE": 0.17, "range": "0.59 eV, 187% of their mean size (0.10 eV without RPBE)", "signs": "differ, but only by RPBE's"}, "formation_energy_eV": {"reaction": "2 HF(g) + SiH4(g) + 2 HCl(g) → SiCl2F2* + 4 H2(g)", "rev-vdW-DF2": -4.45, "r²SCAN+rVV10": -4.76, "optB88-vdW": -4.7, "RPBE": -3.52, "range": "1.24 eV, 28% of their mean size (0.31 eV without RPBE)", "signs": "agree"}, "desorption": {"about": "Whole, by detailed balance with an ideal gas, assuming that every collision sticks with no barrier, on 15 sites a nm². It may react sooner. The adsorbate's atoms vibrate harmonically on a rigid slab, with imaginary modes and those under 50 cm⁻¹ raised to that, which understates the entropy of what is loosely bound.", "°C": [200, 300, 400], "rev-vdW-DF2_zero_point_change_on_adsorbing_eV": 0.02, "free_energy_of_adsorption_at_10_Pa_eV": {"rev-vdW-DF2": [0.89, 1.12, 1.35], "r²SCAN+rVV10": [0.86, 1.09, 1.33], "optB88-vdW": [0.79, 1.02, 1.26]}, "log10_rate_constant_per_s": {"rev-vdW-DF2": [13.3, 13.7, 13.9], "r²SCAN+rVV10": [13.0, 13.4, 13.7], "optB88-vdW": [12.2, 12.8, 13.2], "range": [1.1, 0.9, 0.7]}, "unbound_at_this_structure_or_too_weakly_bound_for_a_rate_in": ["RPBE"]}, "in_rev-vdW-DF2": {"bonded": "no bond to the slab", "bonds_to_the_slab_Å": "none, and the nearest contact is 3.63 Å", "own_bonds_Å": {"F1–Si2": 1.58, "Si2–F3": 1.58, "Si2–Cl4": 2.02, "Si2–Cl5": 2.02}, "bader_charge_e": -0.04, "bader_charges_e": {"F1": -0.85, "Si2": 3.11, "F3": -0.83, "Cl4": -0.74, "Cl5": -0.74}, "work_function_eV": {"clean": 5.15, "with_it": 5.19}, "largest_move_of_a_slab_atom_Å": 0.01, "wavenumbers_cm-1": "12 13 14 35 38 40 164 195 257 293 305 490 620 867 943", "poses_and_their_eV_above_it_on_the_structures_mesh": [["no bond to the slab", 0.0], ["no bond to the slab", 0.02], ["no bond to the slab", 0.05]], "structure_Å": "F1 0.00 0.00 3.13; Si2 -1.24 -0.69 3.84; F3 -1.01 -0.58 5.40; Cl4 -2.93 0.29 3.34; Cl5 -1.31 -2.64 3.31"}, "run_times": ["a search for a fragment's poses with the learned potential PET-MAD (113 atoms): 1,422 s on 16 vCPUs (Intel Xeon).", "relaxations with a learned potential, and not DFT (113 atoms): 19 s on one shared H100.", "rev-vdW-DF2 relaxation of a slab, 6 runs (108 to 113 atoms): 32 to 256 s each on 16 vCPUs (AMD EPYC, Intel Xeon).", "rev-vdW-DF2 single point on a slab, with a search for lower electronic states, 3 runs (108 to 113 atoms): 27 to 755 s each on 16 vCPUs (AMD EPYC, Intel Xeon).", "r²SCAN+rVV10 single point on a slab, with a search for lower electronic states, 2 runs (108 to 113 atoms): 159 to 209 s each on 16 vCPUs (AMD EPYC).", "optB88-vdW single point on a slab, with a search for lower electronic states, 2 runs (108 to 113 atoms): 43 to 84 s each on 16 vCPUs (AMD EPYC).", "RPBE single point on a slab, with a search for lower electronic states, 2 runs (108 to 113 atoms): 38 to 121 s each on 16 vCPUs (AMD EPYC, Intel Xeon).", "rev-vdW-DF2 force constants of an adsorbate by finite differences in the DFT code (113 atoms): 1,302 s on 16 vCPUs (Intel Xeon)."]}